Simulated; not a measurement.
{"property": "formation energy of a vacancy, by several methods", "host": "RbCl", "host_structure": "rock-salt", "defect": "neutral vacancy of Cl", "charge": 0, "unpaired_electrons": 1, "definition": "The energy to take one atom of Cl out of the crystal and into half a free Cl₂ molecule, which each method calculates in a box of 11 Å at Γ, with no empirical correction. The vacancy was relaxed from one slightly shaken start, and no other form or spin was sought. The neutral state needn't be the stable one.", "in_every_method": "The structures are r²SCAN's, in fixed supercells on the host's r²SCAN lattice, and the other methods' values are at those. A method shares the doubts of those that it builds on. There is no zero-point, thermal or spin–orbit term, and the two functionals have no added dispersion term. The number of unpaired electrons is held.", "check_against_measurements": "The measured energies are few and unsure, and were converted to these references. Those of O vacancies are in MgO, SrO, BaO, Cu₂O and ThO₂, where ThO₂'s is of an ionised vacancy, and the methods agree far better with each other than with MgO's, BaO's and ThO₂'s. Those of F centres are in CsCl, CsBr and CsI.", "methods": [{"method": "r²SCAN", "program": "dft", "how": "Plane-wave PAW DFT at 520 eV, in 216 sites. The structures were relaxed with Γ alone, and the value is from single points with one mean-value k-point.", "known_error": "It missed 5 measured O vacancies by 0.98 eV on average (at worst 1.89 too low), and 3 F centres by 0.27.", "formation_energy_eV": 4.78}, {"method": "HSE06", "program": "dft", "how": "r²SCAN's value, plus the change from r²SCAN to HSE06 in self-consistent single points, in 64 sites at 520 eV with one mean-value k-point.", "known_error": "It missed 5 measured O vacancies by 1.25 eV on average (at worst 2.31 too low), and 3 F centres by 0.53.", "formation_energy_eV": 4.6}, {"method": "RPA+ on r²SCAN's orbitals", "program": "dft", "how": "r²SCAN's value, plus the change from r²SCAN to exact exchange with random-phase correlation and a local short-range correction, evaluated once on r²SCAN's orbitals. That is for the whole cell of 64 sites at 500 eV, without the cores' correlation, at the one k-point (½, ½, 0).", "known_error": "It missed 5 measured O vacancies by 0.90 eV on average (at worst 1.82 too low), and 3 F centres by 0.13.", "formation_energy_eV": 4.86, "each_run_with_its_scf": ["16.4 minutes on 32 vCPUs, with 18 GiB", "23.7 minutes on 32 vCPUs, with 23 GiB", "0.3 minutes on 32 vCPUs, with 3 GiB"]}, {"method": "RPA+ on HSE06's orbitals", "program": "dft", "how": "HSE06's value, plus the change from HSE06 to exact exchange with random-phase correlation and a local short-range correction, evaluated once on HSE06's orbitals. That is for the whole cell of 64 sites at 500 eV, without the cores' correlation, at the one k-point (½, ½, 0).", "known_error": "It missed 5 measured O vacancies by 0.86 eV on average (at worst 1.76 too low), and 3 F centres by 0.12.", "formation_energy_eV": 4.89, "each_run_with_its_scf": ["20.9 minutes on 32 vCPUs, with 23 GiB", "31.6 minutes on 32 vCPUs, with 32 GiB", "0.4 minutes on 32 vCPUs, with 3 GiB"]}, {"method": "CCSD(T) embedded in RPA+", "program": "dft", "how": "The value in RPA+ on HSE06's orbitals, plus the change when coupled cluster with singles, doubles and perturbative triples replaces it for 56 electrons on and around 1 Cl and 6 Rb in the perfect crystal, and for the same region with its defect, in the same cell and at the same k-point. It keeps about 8 to 11 virtual natural orbitals for each occupied one, with an MP2 correction for more. The rest of the crystal stays in RPA+. The molecule is wholly in CCSD(T).", "known_error": "It missed 5 measured O vacancies by 0.84 eV on average (at worst 1.71 too low), and 3 F centres by 0.05. More virtual orbitals raised MgO's by 0.03 eV, but a Schottky pair's in NaCl by 0.27. No larger region was tried, and it could move a value by tenths of an eV.", "formation_energy_eV": 4.97, "each_run_with_its_scf_and_rpa": ["52.8 minutes on 32 vCPUs, with 39 GiB", "79.7 minutes on 32 vCPUs, with 41 GiB", "0.4 minutes on 32 vCPUs, with 3 GiB", "2.0 minutes on 32 vCPUs, with 6 GiB"]}], "warnings_in_those_runs": {"correlation_precision": "With these settings, the correlated method runs partly below double precision."}, "structures": {"about": "r²SCAN's places in the smaller cell, in Å, of the atoms near the change, in the perfect crystal and then with each defect. A star marks CCSD(T)'s region.", "unit_cell_ang": [[6.62, 0.0, 0.0], [0.0, 6.62, 0.0], [0.0, 0.0, 6.62]], "supercell_ang": [[13.24, 0.0, 0.0], [0.0, 13.24, 0.0], [0.0, 0.0, 13.24]], "atoms": ["Cl* 0.00 0.00 0.00 → absent", "Rb* -3.31 0.00 0.00 → -3.34 0.00 0.00", "Rb* 0.00 0.00 3.31 → 0.00 0.00 3.34", "Rb* 0.00 3.31 0.00 → 0.00 3.34 0.00", "Rb* 0.00 0.00 -3.31 → -0.01 0.00 -3.35", "Rb* 0.00 -3.31 0.00 → 0.01 -3.34 0.00", "Rb* 3.31 0.00 0.00 → 3.34 0.00 0.01"]}, "run_times": ["r²SCAN relaxation of the crystal, in the DFT code (8 atoms): 14 s on 16 vCPUs (AMD EPYC).", "r²SCAN relaxation, in the DFT code, 3 runs (2 to 215 atoms): 9 to 134 s each on 16 vCPUs (AMD EPYC).", "r²SCAN single point, in the DFT code, 5 runs (2 to 216 atoms): 7 to 248 s each on 16 vCPUs (AMD EPYC).", "HSE06 single point, in the DFT code, 3 runs (2 to 64 atoms): 8 to 159 s each on 16 vCPUs (AMD EPYC).", "RPA+ single point on r²SCAN's orbitals, in the DFT code, 2 runs (63 to 64 atoms): 984 to 1,423 s each on 32 vCPUs (AMD EPYC).", "RPA+ single point, in the DFT code, 2 runs (2 atoms): 18 to 24 s each on 32 vCPUs (Intel Xeon).", "RPA+ single point on HSE06's orbitals, in the DFT code, 2 runs (63 to 64 atoms): 1,254 to 1,897 s each on 32 vCPUs (AMD EPYC).", "CCSD(T) within RPA+ single point on HSE06's orbitals, in the DFT code, 2 runs (63 to 64 atoms): 3,167 to 4,781 s each on 32 vCPUs (AMD EPYC).", "CCSD(T) within RPA+ single point, in the DFT code (2 atoms): 122 s on 32 vCPUs (Intel Xeon)."]}